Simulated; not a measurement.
{"formula": "ScCo2Ga3", "space_group": "Cmcm", "property": "magnetic ground state among collinear orders", "method": {"name": "r²SCAN", "program": "dft", "known_error": "On metals of V to Ni other than oxides and halides in our tests, it told rightly whether a magnet has a net moment or is an antiferromagnet in 82 of 96, made strong magnets' net moments 14% too large on average, and gave moments to 13 of 22 that have no magnetic order. Its competing phases and elements may have used any of our builds. Put on one zero, their energies agreed within 0.13 meV per atom in nine of ten, but about one magnetic run in fifty ended in another state."}, "notes": ["The moments are spins alone, and a site's is that within a sphere whose radius is about 0.4 of its atom's shortest bond.", "r²SCAN puts the magnetic metals Cr, Fe and Co too low in energy beside many of their compounds, so one that has been made can seem unstable, most of all where that element is among its competing phases.", "Plain r²SCAN's moments in the antiferromagnetic metals that we tested were about right where the measured ones are large, but 1 to 2 μB too high where those are about 2 μB or less. Plain r²SCAN also gives moments, small or large, to many metals that have no magnetic order."], "caution": "Some of these results are doubtful; see the notes after them.", "structure": {"cell": {"a": 8.69, "b": 7.69, "c": 5.248}, "sites": [["Sc", "4c", 0, 0.1212, 0.25], ["Co", "8e", 0.2707, 0, 0], ["Ga", "4c", 0, 0.4971, 0.25], ["Ga", "8g", 0.1712, 0.773, 0.25]], "relaxed_in": "r²SCAN", "starting_structure": "a calculated one from the Alexandria database"}, "values": {"magnetic_order": "antiferromagnetic", "kind_of_order_is_decided_in_this_method": true, "net_moment_μB_per_formula_unit": 0.0, "site_moments_μB": {"Co": [0.67, -0.67]}, "list_of_orders": [{"order": "the ground state's order (spins opposed in all of the Co–Co pairs at 2.62 Å)", "energy_meV_per_magnetic_atom": -5.4}, {"order": "no moments", "energy_meV_per_magnetic_atom": 0}]}, "ground_state": {"method": "r²SCAN", "program": "dft", "energy_above_hull_meV_per_atom": 75}, "notes_on_the_results": {"notes": ["By their coarse meshes of k-points, the list's energies can be several meV off.", "Spins are opposed in all of the Co–Co pairs at 2.62 Å. The spins form alternating (111) layers, 1.9 Å apart. DFT often gives a metal weak moments that the real one lacks, so this one's may not be real.", "This is the lowest state found from 19 collinear starts. The list's distances and energies, per Co, are from rougher runs with fewer k-points, on the structure relaxed from parallel spins. With the two compared states relaxed and with the full k-points, this state lies 4.7 meV per Co below the state without moments."]}}